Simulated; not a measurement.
{"material": "amorphous Zr₄₄Ge₃₇Hf₁₉ oxide", "nominal_atomic_percent": {"Ge": 12.33, "Hf": 6.33, "O": 66.67, "Zr": 14.67}, "how_its_cells_were_made": "The learned potential PET-MAD-S 1.6 cooled 6 melts of about 100 atoms (starting temperature 3700 to 4300 K) at 80 to 95 K/ps, with its pressure corrected to DFT's, to 45% of their starting temperature, and then to 300 K in a few ps. VASP, in r²SCAN+rVV10 without spin, then relaxed each glass's atoms and volume at 0 K. Springs kept the hot anions from pairing. So fast a quench leaves more disorder than a real glass has, and the composition may really crystallise or unmix.", "cell": "Number 6 of 6. One cell's values scatter about the glass's.", "atoms_in_the_cell": {"Ge": 13, "Hf": 6, "O": 68, "Zr": 15}, "structure": {"method": "A learned potential's quench, last relaxed in r²SCAN+rVV10 by our DFT code.", "cubic_cell_side_angstrom": 10.978, "positions_angstrom": {"Ge": [[5.13, 8.94, 9.31], [5.33, 3.62, 0.32], [2.33, 9.18, 5.41], [4.77, 0.15, 4.07], [0.61, 2.42, 5.3], [8.32, 2.13, 3.04], [5.34, 2.72, 3.26], [0.89, 5.39, 5.34], [7.77, 5.58, 7.91], [10.52, 4.21, 1.78], [3.96, 5.86, 4.45], [10.21, 4.13, 9.66], [9.76, 0.55, 0.72]], "Hf": [[5.52, 8.7, 6.16], [9.49, 8.63, 1.75], [7.8, 0.12, 6.02], [2.22, 4.53, 0.03], [6.53, 7.95, 2.85], [10.57, 10.69, 4.19]], "O": [[5.03, 7.77, 7.98], [10.58, 1.47, 10.56], [0.58, 1.44, 3.89], [0.44, 5.39, 10.32], [5.55, 2.58, 9.9], [10.85, 4.02, 5.1], [0.98, 3.47, 1.19], [10.84, 10.26, 8.8], [4.2, 6.96, 5.81], [6.79, 6.07, 9.28], [4.8, 0.3, 0.18], [4.46, 3.09, 1.8], [2.18, 7.95, 4.25], [4.37, 5.07, 0.1], [2.39, 10.66, 10.54], [8.71, 0.51, 7.88], [5.24, 9.21, 1.79], [9.64, 3.2, 2.87], [2.46, 8.61, 7.07], [4.03, 8.24, 10.46], [6.97, 4.05, 7.48], [2.24, 5.43, 4.14], [3.35, 0.02, 3.03], [9.35, 8.12, 8.78], [10.82, 5.75, 2.5], [2.89, 2.85, 10.06], [4.12, 4.73, 7.12], [8.71, 0.93, 4.28], [7.02, 3.15, 3.62], [1.88, 0.95, 8.32], [6.33, 6.78, 1.17], [5.87, 0.92, 2.7], [2.72, 5.31, 9.15], [4.67, 1.86, 4.71], [9.0, 7.2, 0.37], [9.1, 2.87, 8.96], [8.23, 1.27, 1.46], [4.69, 6.75, 3.12], [2.09, 2.9, 6.07], [8.45, 7.27, 3.09], [7.33, 0.6, 10.03], [10.42, 10.69, 2.1], [9.05, 10.0, 0.09], [2.76, 8.35, 1.75], [9.42, 4.27, 0.33], [4.18, 2.22, 7.71], [0.29, 8.1, 0.85], [9.28, 5.5, 8.95], [4.27, 10.28, 8.55], [8.16, 6.51, 6.53], [10.63, 8.66, 3.46], [1.5, 7.83, 9.19], [7.01, 9.58, 7.29], [0.54, 3.35, 8.71], [1.04, 10.28, 5.5], [6.66, 1.65, 6.79], [9.16, 9.62, 5.45], [2.43, 5.96, 1.42], [3.98, 9.88, 5.31], [6.22, 10.43, 4.92], [6.64, 9.17, 10.14], [1.63, 5.54, 6.91], [10.54, 1.52, 6.4], [10.78, 6.73, 5.25], [6.94, 4.02, 0.76], [6.69, 7.86, 4.86], [7.67, 9.54, 2.23], [4.87, 4.31, 4.49]], "Zr": [[5.27, 3.27, 6.39], [1.23, 7.25, 2.61], [8.39, 9.77, 9.01], [1.79, 9.83, 8.75], [2.53, 3.55, 7.92], [3.12, 6.66, 7.76], [3.41, 10.12, 1.25], [7.32, 2.08, 8.7], [7.68, 5.77, 0.05], [10.77, 1.31, 8.41], [3.79, 1.14, 9.53], [4.19, 6.96, 1.06], [10.72, 7.29, 10.0], [6.65, 10.75, 0.87], [9.03, 7.6, 5.03]]}}, "density": {"method": "The volume that VASP's r²SCAN+rVV10 gave after the learned potential's quench.", "known_error": "It was 4% from the measured density (root mean square) in 45 oxide glasses and dense films.", "g_per_cm3": 5.61}, "thermal_conductivity": {"method": "Calculated by the harmonic theory of Allen and Feldman, in r²SCAN+rVV10 without spin, by our plane-wave PAW DFT code. That relaxed the cell's atoms again at its volume, to 0.003 eV/Å, and found its force constants by perturbation theory, at 500 eV and Γ. They were interpolated to 4×4×4 wavevectors, with the long-ranged forces of the Born charges. A mode's diffusivity sums its couplings to the others by the heat flux, and we gave that sum's delta function a Gaussian's standard deviation of 1.1 meV, which is four spacings of the lower half of the modes. The modes have Bose–Einstein statistics, and the structure is frozen at every temperature. Anharmonicity, the long free paths of sound waves, any electrons' heat and a film's interfaces are left out.", "known_error": "It usually reads low, and it failed its check on films. For about 55 bulk oxide glasses at room temperature, it gave a median 0.8 of the measured value, and 0.65 to 1.1 for eight in ten. About a quarter of those were measured as diffusivities, which we multiplied by our own heat capacities. For 19 oxide and nitride films the median was 0.8 too, but that range was 0.5 to 1.6, and it predicted the changes between one laboratory's films no better than assuming none. In–Zn and In–Ga–Zn oxides read 0.45 to 0.75, and no oxide of Hf or Zr could be checked. Other temperatures are nearly unchecked, and the cold values can be much lower still, as Si₃N₄'s was at 100 K.", "at_300_k_w_per_m_k": 0.833, "along_x_y_and_z_at_300_k_w_per_m_k": [0.834, 0.831, 0.835], "by_temperature_w_per_m_k": {"100 K": 0.426, "150 K": 0.585, "200 K": 0.697, "250 K": 0.776, "300 K": 0.833, "400 K": 0.907, "500 K": 0.948, "600 K": 0.974}}, "dielectric_response": {"method": "Perturbation theory in r²SCAN+rVV10 by our DFT code, on a shifted 2×2×2 mesh, with the ions' part from the harmonic modes at Γ. One soft mode can dominate that part in a cell.", "known_error": "These weren't themselves checked against measurements. In 356 oxide cells both constants were a median 2% above those of a method in VASP, whose static constant erred by about 25% against measured oxides. That one was 1.6 to 1.8 times too high for five of nine films with much La or Zr, and only 0.4 to 0.6 of the four highest measured constants, those of Nb₂O₅, SrTa₂O₆, LaLuO₃ and a bismuth borate.", "electronic_dielectric_constant": 3.93, "static_dielectric_constant": 15.9, "mean_born_charges_e": {"Ge": 3.72, "Hf": 4.9, "O": -2.25, "Zr": 5.01}}, "run_times": ["r²SCAN+rVV10 relaxation, perturbation theory with a field and Allen–Feldman sums in our DFT code (102 atoms): 647 s on 16 vCPUs (AMD EPYC)."]}